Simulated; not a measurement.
{"formula": "AgMoO2(PO4)", "space_group": "P2_1/c", "property": "point defect", "of": {"defect": "C on O's site", "site": ["O", "4e", 0.0373, 0.1644, 0.7556]}, "method": {"name": "HSE06 supercell at one k-point, with the atoms held where r²SCAN left them after a search in PBEsol, and corrected for its size", "program": "VASP 6.6.1, with our DFT code for the band gap and the permittivities, and pydefect 0.10.1 for the correction"}, "notes": ["In such a compound of Mo, HSE06's gap may be too wide as well as too narrow, and the levels' depths err with it.", "The remaining notes are on the crystal's structure and ground state.", "r²SCAN puts Cu's and Ag's filled d levels too high, so such a compound's gap is typically 0.8 to 1.5 eV too narrow, and can close."], "caution": "Some of these results are doubtful; see the notes after them.", "structure": {"cell": {"a": 6.346, "b": 11.924, "c": 13.408, "beta": 115.66}, "sites": [["Ag", "4e", 0.0829, 0.213, 0.1255], ["Ag", "4e", 0.3725, 0.7019, 0.8587], ["Mo", "4e", 0.1438, 0.1014, 0.8851], ["Mo", "4e", 0.3759, 0.6019, 0.1311], ["P", "4e", 0.1897, 0.1129, 0.4356], ["P", "4e", 0.3663, 0.5414, 0.6233], ["O", "4e", 0.0373, 0.1644, 0.7556], ["O", "4e", 0.0626, 0.5683, 0.1208], ["O", "4e", 0.1072, 0.9613, 0.8581], ["O", "4e", 0.1492, 0.6164, 0.5959], ["O", "4e", 0.1957, 0.2374, 0.4656], ["O", "4e", 0.2741, 0.6752, 0.0078], ["O", "4e", 0.2918, 0.0704, 0.0624], ["O", "4e", 0.2955, 0.096, 0.3526], ["O", "4e", 0.3342, 0.0509, 0.5429], ["O", "4e", 0.444, 0.7037, 0.2316], ["O", "4e", 0.4765, 0.1083, 0.9174], ["O", "4e", 0.4961, 0.5248, 0.7476]], "relaxed_in": "r²SCAN", "starting_structure": "a calculated one from the Materials Project"}, "values": {"host_band_gap_eV": 3.35, "stable_charges": null, "transition_levels": [{"charges": "+4/+3", "above_valence_band_eV": 0.71, "below_conduction_band_eV": 2.64}, {"charges": "+3/+1", "above_valence_band_eV": null, "below_conduction_band_eV": null}, {"charges": "+1/-1", "above_valence_band_eV": null, "below_conduction_band_eV": null}, {"charges": "-1/-2", "above_valence_band_eV": null, "below_conduction_band_eV": null}]}, "ground_state": {"method": "r²SCAN", "program": "our DFT code", "energy_above_hull_meV_per_atom": 0, "magnetic_order": "none"}, "notes_on_the_results": {"notes": ["Charges from +4 to −2 were calculated, in a supercell of 144 atoms whose images lie 12.7 Å apart. There, at one mean-value k-point, away from Γ, VASP relaxed 25 defect structures with PBEsol, and then, with r²SCAN, the best at each charge that the defect held. A relaxation stops, often at its first step in the second functional, once it is predicted to gain under 4 meV more in the first or 8 meV in the second, and that gain is counted. One that runs out of steps may have up to 50 meV left. The size correction (after Kumagai and Oba) uses a static permittivity of 12.9 to 18.3 by axis. Of three sites it is on the one that is lowest at a charge of −2, by 0.72 and 0.90 eV in PBEsol. Its other charges were started only there, and on another site its levels may differ. Of the twelve sites that O has, only three were calculated.", "VASP then ran HSE06 on seven of the defect's structures and on the perfect cell, with the atoms held. Those are the states that were stable in r²SCAN or might become so, and the hybrid hasn't tested any other charge. The valence-band top is the perfect cell's highest level, moved by r²SCAN's step from its k-point to the true top, and the gap of 3.4 eV is HSE06's by our DFT code.", "The study in r²SCAN has these doubts. At a charge of −1, but for the move of the conduction-band bottom to HSE06's, electrons are bound hardly more deeply than in the perfect crystal, if at all, and may lie on the host. So that charge isn't counted. The closed shell at a charge of +2 came out unstable beside a stable open one, from whose structure it wasn't started. So a lower form or spin of it may have been missed, and its energy and levels aren't settled. The closed shell at a charge of 0 came out unstable beside a stable open one, from whose structure it wasn't started. So a lower form or spin of it may have been missed, and its energy and levels aren't settled. That charge may be the lowest in mid-gap, so the energy there isn't settled. Whether a charge more negative than 0 is stable isn't known, since that turns on an energy that this method can't give. The hybrid ran only on its structures, so a level beside a charge of +2, 0 and −1 isn't settled here either.", "As the Fermi level rises through the gap, the defect's charge seems to go from +4 to +3, then +1, then −1, then −2. (+4/+3) lies 0.71 eV above the valence-band top and 2.64 eV below the conduction-band bottom. (+3/+1) isn't settled, and came out 2.09 eV above the valence-band top and 1.26 eV below the conduction-band bottom. It takes more than one electron at once (negative U), and there the charge +2 lies 0.35 eV higher. (+1/−1) isn't settled, and came out 2.74 eV above the valence-band top and 0.62 eV below the conduction-band bottom. It takes more than one electron at once (negative U), and there the charge 0 lies 0.30 eV higher. (−1/−2) isn't settled, and came out 3.32 eV above the valence-band top and 0.04 eV below the conduction-band bottom.", "Counting from the valence-band top, the study from r²SCAN's energies, in the same gap, has (+4/+3) at 1.03 eV; (+3/+1) at 2.07 eV; (+1/−1) at 2.54 eV; (−1/−2) at 3.21 eV. Not all of that study's levels are settled.", "At a charge of −2, it has 1 Mo at 1.76 Å and 2 Ag at 2.07 to 2.11 Å, where O had 1 Mo at 1.74 Å, and lies 0.3 Å off the site, and 2 Ag atoms have moved 0.9 to 1.0 Å off their sites. At a charge of −1, with one unpaired electron and 76% of the atoms' spin on one C and one O, it has 1 Mo at 1.85 Å and 2 Ag at 2.09 to 2.12 Å, where O had 1 Mo at 1.74 Å, and one Ag atom has moved 1.0 Å off its site. At a charge of +1, with one unpaired electron and 82% of the atoms' spin on one Mo, it has 1 O at 1.23 Å, where O had 1 Mo at 1.74 Å (of which 1 Mo is now 2.17 Å away), and lies 0.5 Å off the site, and one O atom has moved 2.2 Å towards the defect's site. At a charge of +3, with one unpaired electron and 78% of the atoms' spin on one Mo, it has 1 O at 1.17 Å, where O had 1 Mo at 1.74 Å (of which 1 Mo is now 3.20 Å away), and lies 1.0 Å off the site, and one O atom has moved 3.1 Å towards the defect's site. At a charge of +4, it has 1 O at 1.17 Å, where O had 1 Mo at 1.74 Å (of which 1 Mo is now 3.29 Å away), and lies 1.0 Å off the site, and one O atom has moved 3.1 Å towards the defect's site.", "At a charge of +2, HSE06 leaves a force of 1.6 eV/Å, net of any in the perfect cell, on an atom of a localised state that misses being stable by 0.35 eV, so that state might gain up to some tenths of an eV by relaxing.", "That near the conduction-band bottom, and at so high a charge, (−1/−2) may not lie in the gap at all, given the error of the correction for the cell's size.", "No charge more positive than +4 was calculated, though it may reach one, so a level may be missing. Only the nearest neighbours are listed, so longer bonds may be left out."], "on_the_method": {"known_error": "Only two deep acceptors' levels were checked, which were 0.06 and 0.13 eV deeper than measured."}}, "run_times": {"this_property": ["Our DFT code, r²SCAN single point (72 atoms, 12 k-points): 20 s on 16 vCPUs (Intel Xeon).", "Our DFT code, HSE06 single point with band energies (72 atoms, 6 k-points, bands at 1 k-point): 4.4 min on 32 vCPUs (Intel Xeon).", "Our DFT code, r²SCAN single point with band energies (72 atoms, 24 k-points, bands at 4 k-points): 16 s on 16 vCPUs (AMD EPYC).", "Our DFT code, r²SCAN DFPT Γ-point phonons, permittivity and Born charges with their ground state (72 atoms, 20 k-points, further k-points of its own for the field's response): 19 min on 16 vCPUs (Intel Xeon).", "pydefect, finite-size charge corrections, 36 runs: 2 to 3 s each on 4 vCPUs, summing to 77 s.", "Its runs, timed or not, include those on the perfect crystal, and the semilocal search for the defect's structures."]}}